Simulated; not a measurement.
{"material": "amorphous Zr₇₆Y₂₄ oxide", "nominal_atomic_percent": {"O": 65.28, "Y": 8.33, "Zr": 26.39}, "how_its_cells_were_made": "The learned potential PET-MAD-S 1.6 cooled 6 melts of about 98 atoms (starting temperature 3800 to 4300 K) at 84 to 840 K/ps, with its pressure corrected to DFT's, to 45% of their starting temperature, and then to 300 K in a few ps. VASP, in r²SCAN+rVV10 without spin, then relaxed each glass's atoms and volume at 0 K. Springs kept the hot anions from pairing. So fast a quench leaves more disorder than a real glass has, and the composition may really crystallise or unmix.", "cell": "Number 1 of 6. One cell's values scatter about the glass's.", "atoms_in_the_cell": {"O": 64, "Y": 8, "Zr": 26}, "structure": {"method": "A learned potential's quench, last relaxed in r²SCAN+rVV10 by our DFT code.", "cubic_cell_side_angstrom": 10.999, "positions_angstrom": {"O": [[1.69, 7.38, 0.82], [9.27, 4.62, 8.37], [7.59, 8.47, 6.04], [2.53, 2.91, 2.17], [2.3, 7.57, 6.47], [10.94, 6.24, 3.31], [6.25, 0.33, 2.64], [1.89, 8.3, 3.81], [0.06, 5.1, 5.9], [6.93, 0.32, 6.23], [6.74, 2.35, 4.33], [9.81, 9.57, 3.04], [0.3, 9.97, 10.62], [3.01, 0.35, 0.71], [8.31, 6.27, 4.48], [9.42, 7.43, 7.83], [5.87, 6.83, 0.21], [9.05, 2.87, 6.24], [9.0, 6.6, 1.68], [8.56, 3.84, 0.85], [7.51, 1.49, 8.7], [3.94, 1.99, 4.27], [2.63, 5.54, 3.95], [3.81, 10.44, 3.45], [9.89, 10.84, 5.77], [9.01, 3.64, 3.34], [6.14, 7.58, 8.62], [5.65, 5.02, 4.26], [2.34, 2.05, 9.81], [8.74, 9.46, 0.04], [3.47, 6.89, 9.22], [3.21, 4.9, 6.77], [3.89, 8.61, 1.23], [6.21, 9.4, 0.35], [4.04, 1.89, 7.92], [7.1, 4.73, 9.75], [0.1, 1.75, 0.32], [8.26, 1.1, 0.43], [1.31, 0.93, 4.28], [10.94, 9.69, 7.99], [10.03, 1.95, 8.43], [4.77, 4.53, 8.76], [10.62, 8.14, 5.17], [5.84, 9.52, 4.55], [2.29, 10.93, 8.14], [1.41, 2.53, 7.21], [3.97, 5.43, 1.74], [8.72, 7.04, 10.14], [1.05, 4.64, 8.77], [5.52, 3.39, 1.79], [1.83, 9.94, 5.87], [5.42, 10.11, 8.88], [1.12, 10.47, 2.24], [6.62, 5.64, 6.78], [4.38, 10.61, 6.17], [4.48, 7.75, 3.53], [4.86, 7.92, 6.34], [0.78, 7.63, 9.24], [0.49, 4.76, 0.61], [5.54, 1.17, 10.52], [7.19, 8.17, 2.68], [2.95, 4.43, 10.48], [8.32, 9.98, 8.3], [3.07, 9.41, 9.8]], "Y": [[7.38, 2.37, 2.17], [0.6, 0.79, 9.21], [10.02, 10.89, 1.2], [8.55, 3.09, 9.84], [6.32, 7.14, 4.69], [5.22, 4.7, 10.96], [7.71, 4.18, 5.08], [2.64, 1.06, 6.2]], "Zr": [[1.62, 3.08, 0.43], [9.39, 7.55, 3.47], [2.99, 3.6, 8.36], [4.28, 4.05, 3.27], [10.77, 3.77, 7.3], [5.65, 0.69, 4.58], [7.59, 7.74, 0.67], [8.66, 1.1, 7.01], [3.92, 0.62, 9.53], [9.91, 8.58, 9.51], [5.5, 9.44, 2.44], [9.39, 8.99, 6.58], [1.19, 6.42, 5.06], [4.87, 8.28, 10.06], [7.14, 0.02, 10.07], [3.58, 8.97, 5.04], [7.84, 6.06, 8.46], [2.65, 0.95, 2.77], [1.84, 8.93, 7.93], [2.1, 9.51, 0.63], [9.86, 4.8, 1.98], [1.65, 6.05, 10.16], [4.63, 6.05, 7.5], [0.47, 10.04, 4.28], [6.12, 9.55, 6.97], [2.94, 6.96, 2.43]]}}, "density": {"method": "The volume that VASP's r²SCAN+rVV10 gave after the learned potential's quench.", "known_error": "It was 4% from the measured density (root mean square) in 45 oxide glasses and dense films.", "g_per_cm3": 5.13}, "thermal_conductivity": {"method": "Calculated by the harmonic theory of Allen and Feldman, in r²SCAN+rVV10 without spin, by our plane-wave PAW DFT code. That relaxed the cell's atoms again at its volume, to 0.003 eV/Å, and found its force constants by perturbation theory, at 500 eV and Γ. They were interpolated to 4×4×4 wavevectors, with the long-ranged forces of the Born charges. A mode's diffusivity sums its couplings to the others by the heat flux, and we gave that sum's delta function a Gaussian's standard deviation of 1.1 meV, which is four spacings of the lower half of the modes. The modes have Bose–Einstein statistics, and the structure is frozen at every temperature. Anharmonicity, the long free paths of sound waves, any electrons' heat and a film's interfaces are left out.", "known_error": "It usually reads low, and it failed its check on films. For about 55 bulk oxide glasses at room temperature, it gave a median 0.8 of the measured value, and 0.65 to 1.1 for eight in ten. About a quarter of those were measured as diffusivities, which we multiplied by our own heat capacities. For 19 oxide and nitride films the median was 0.8 too, but that range was 0.5 to 1.6, and it predicted the changes between one laboratory's films no better than assuming none. In–Zn and In–Ga–Zn oxides read 0.45 to 0.75, and no oxide of Hf or Zr could be checked. Other temperatures are nearly unchecked, and the cold values can be much lower still, as Si₃N₄'s was at 100 K.", "cautions": ["Some of these results are doubtful; see the notes after them."], "at_300_k_w_per_m_k": 0.935, "along_x_y_and_z_at_300_k_w_per_m_k": [0.94, 0.972, 0.892], "by_temperature_w_per_m_k": {"100 K": 0.46, "150 K": 0.649, "200 K": 0.781, "250 K": 0.872, "300 K": 0.935, "400 K": 1.01, "500 K": 1.05, "600 K": 1.08}, "notes_on_the_results": {"cautions": ["In this cell, the Bragg reflections are near or over our limit for a glass, so there may be some crystalline order."]}}, "dielectric_response": {"method": "Perturbation theory in r²SCAN+rVV10 by our DFT code, on a shifted 2×2×2 mesh, with the ions' part from the harmonic modes at Γ. One soft mode can dominate that part in a cell.", "known_error": "These weren't themselves checked against measurements. In 356 oxide cells both constants were a median 2% above those of a method in VASP, whose static constant erred by about 25% against measured oxides. That one was 1.6 to 1.8 times too high for five of nine films with much La or Zr, and only 0.4 to 0.6 of the four highest measured constants, those of Nb₂O₅, SrTa₂O₆, LaLuO₃ and a bismuth borate.", "electronic_dielectric_constant": 4.28, "static_dielectric_constant": 19.8, "mean_born_charges_e": {"O": -2.5, "Y": 3.91, "Zr": 4.95}}, "notes_on_the_results": {"remarks": ["4 of the 6 melts showed Bragg peaks at first, and ended amorphous only when cooled again, faster."]}, "run_times": ["r²SCAN+rVV10 relaxation, perturbation theory with a field and Allen–Feldman sums in our DFT code (98 atoms): 514 s on 16 vCPUs (AMD EPYC)."]}